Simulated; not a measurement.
{"formula": "HfVMn4", "space_group": "R3m", "property": "electric field gradients and quadrupole couplings", "method": {"name": "r²SCAN", "program": "dft", "known_error": "In our tests on 74 crystals, none a known magnet or with a U, 83 quadrupole couplings lay typically 10% from the measured ones, but small ones can be far off, and in four salts with nearly degenerate d orbitals Fe's Mössbauer splittings were mostly 1.6 to 3 times too large."}, "notes": ["The gradients are for atoms at rest. Vzz is the tensor's principal value of largest size. A coupling is the size of eQVzz/h, for the isotope's tabulated quadrupole moment Q (Stone, IAEA, INDC(NDS)-0833, 2021). A site's number counts its element's sites in the structure's order.", "Spin–orbit coupling is left out, which can move the gradients at and beside Hf. In our tests it moved some heavy elements' by next to nothing, and Bi's in Bi₂Se₃ by over half.", "The gradients are those of the magnetic state, whose order, uneven filling of the orbitals or slight distortion can give a site a gradient or an asymmetry that the structure's symmetry forbids. Where it makes a site's atoms differ, the largest is given. An NQR line leaves out the hyperfine field of that order, which would split it.", "The remaining notes are on the crystal's structure and ground state.", "r²SCAN can give a metal moments that are too large, or that the real one lacks, and can choose the wrong order.", "r²SCAN's large moments on Mn made several metals' volumes over 5% too large in our tests."], "caution": "Some of these results are doubtful; see the notes after them.", "structure": {"cell": {"a": 5.117, "c": 11.791}, "sites": [["Hf", "3a", 0, 0, 0], ["V", "3a", 0, 0, 0.2547], ["Mn", "3a", 0, 0, 0.6282], ["Mn", "9b", 0.1669, 0.8331, 0.4614]], "relaxed_in": "r²SCAN", "starting_structure": "a calculated one from the Alexandria database"}, "values": {"sites": {"Hf": {"Vzz_1e21_V_per_m2": -5.45, "asymmetry": 0.0, "isotope": "177Hf", "quadrupole_coupling_size_MHz": 444, "highest_NQR_line_MHz": 95.2}, "V": {"Vzz_1e21_V_per_m2": -0.35, "asymmetry": 0.0, "Vzz_axis": "along c (towards a neighbouring Hf)", "isotope": "51V", "quadrupole_coupling_size_MHz": 0.435, "highest_NQR_line_MHz": 0.093}, "Mn1": {"Vzz_1e21_V_per_m2": -1.57, "asymmetry": 0.0, "isotope": "55Mn", "quadrupole_coupling_size_MHz": 12.5, "highest_NQR_line_MHz": 3.76}, "Mn2": {"Vzz_1e21_V_per_m2": -2.65, "asymmetry": 0.4, "isotope": "55Mn", "quadrupole_coupling_size_MHz": 21.2, "highest_NQR_line_MHz": 6.16}}}, "ground_state": {"method": "r²SCAN", "program": "dft", "energy_above_hull_meV_per_atom": 140, "magnetic_order": "ferrimagnetic"}, "notes_on_the_results": {"notes": ["By Löwdin's projections, V's d orbitals hold 3.85 electrons, and dxy + dx²−y² − (dxz + dyz)/2 − dz² is +0.04, with z along the axis of Vzz. These counts move charge from anions to cations, so they compare only between sites with like neighbours, and to about 0.03 electron. A positive imbalance makes Vzz more positive, but uneven p orbitals, which aren't counted, often outweigh it.", "At Hf, Mn1 and Mn2, a coarser mesh of k-points may change the gradient by up to a quarter, or by 0.04 × 10²¹ V/m² where it is small.", "The remaining notes are on the crystal's structure and ground state.", "The crystal's relaxation began in space group F-43m with 6 atoms in the primitive cell, and didn't keep that symmetry."]}, "run_times": {"this_property": ["r²SCAN single point with electric field gradients, 2 runs (6 atoms, spin-polarised): 49 s (13×13×13 k-mesh) and 68 s (17×17×17 k-mesh) on 16 vCPUs (AMD EPYC).", "r²SCAN single point (6 atoms, 10×10×10 k-mesh, spin-polarised): 3.2 min on 4 vCPUs (Intel Xeon).", "Together these used 44 vCPU-minutes."]}}